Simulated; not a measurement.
{"formula": "AgAu4Sb", "space_group": "Cmmm", "property": "optical response and colour of a metal", "method": {"name": "r²SCAN", "program": "dft", "known_error": "In our tests on 21 metals, its reflectance near 633 nm missed the measured one by 4 percentage points in the median, but by 19 to 28 in copper, TiN and AuAl₂, and in an earlier test by 38 in VN."}, "notes": ["The spectrum is that of independent particles, without local fields or spin–orbit coupling. The free electrons' damping isn't calculated, but taken as 0.1 eV. The transitions between bands are smeared by 0.1 eV, and their lifetimes, which would smooth peaks and dips, are left out.", "A reflectance is a flat surface's at normal incidence, and the colour is that of its mirror reflection in daylight. They and ε are means over polarisations. The film is free-standing and has that mean ε, and the sunlight is AM1.5G. The sphere is far smaller than the wavelength, and a value for a range is a mean over photon energy.", "r²SCAN puts the filled d bands of Au too high, so any transitions from them begin too low, in a true metal by some tenths of an eV.", "The lowest plasmon is taken as the first energy at which ε₁ rises through zero with an ε₂ under 2, or under 5 if that zero is sharp. The strongest peak of energy loss can lie far higher. Over 8 eV ε₁ often grazes zero, so the plasmon can be many eV wide, and another zero could have counted. Its energy hasn't been tested against measurement."], "structure": {"cell": {"a": 5.048, "b": 8.946, "c": 5.015}, "sites": [["Ag", "2a", 0, 0, 0], ["Au", "4i", 0, 0.3281, 0], ["Au", "4j", 0, 0.1642, 0.5], ["Sb", "2c", 0.5, 0, 0.5]], "relaxed_in": "r²SCAN", "starting_structure": "a calculated one from the Alexandria database"}, "values": {"unscreened_plasma_energy_of_free_electrons_eV": 6.74, "least_unscreened_plasma_energy_over_polarisations_eV": 6.06, "polarisation_of_plasmon_and_onset": "along a", "lowest_plasmon_eV": 10.03, "interband_onset_eV": null, "reflectance_percent": {"450 nm": 64, "550 nm": 70, "633 nm": 68, "650 nm": 68}, "permittivity_at_633_nm": {"ε1": -12, "ε2": 24}, "interband_ε2": {"0.5 eV": 53, "0.75 eV": 40, "1 eV": 30, "1.25 eV": 29, "1.5 eV": 25, "2 eV": 23, "3 eV": 9.4, "5 eV": 5.6}, "plasmonic_quality_−ε1/ε2_at_633_nm": 0.51, "colour_CIELAB": {"L*": 86, "a*": -2, "b*": 4, "C*": 5}, "sunlight_absorbed_by_an_opaque_piece_percent": 29, "daylight_through_a_10_nm_film_percent": 20, "width_of_hyperbolic_range_eV": 0.0, "absorption_of_a_small_sphere_in_water_um2_per_um3": {"400 to 700 nm": 16, "700 to 1350 nm": 3.9}, "mean_interband_ε2_from_800_to_2500_nm": 34}, "ground_state": {"method": "r²SCAN", "program": "dft", "energy_above_hull_meV_per_atom": 105, "magnetic_order": "none"}, "notes_on_the_results": {"notes": ["The free electrons' plasma energy is 6.74 eV (7.4 along a, 6.1 along b and 6.7 along c). The plasmon is given for light polarised along a, where the crystal conducts best. With the transitions between bands, the lowest plasmon lies at 10.03 eV, where that polarisation's ε₁ rises through zero and ε₂, with the free electrons' part, is 2.0.", "For light polarised along a, the ε₂ of the transitions between bands is already over 1 at 0.3 eV, the lowest energy that is looked at, so no onset is given. A clear window, in which it stays under 1 just above the plasmon, is looked for only where the plasmon lies under 5 eV.", "At 633 nm, depending on the polarisation, it reflects 68% along a, 66% along b and 70% along c, a contrast of 5 points by the unrounded values.", "The absorption of a small sphere of it in water has no strong, clear peak between 0.5 and 5 eV, but rises to 90 μm² per μm³ by 5 eV. The sphere's plasmon needs ε₁ near −3.5 and a small ε₂."]}, "run_times": {"this_property": ["r²SCAN single point with independent-particle optics (6 atoms, 560 k-points, 280-point k-mesh for the optics, 90 bands, k·p interpolation between the k-points): 64 s on 4 vCPUs (AMD EPYC)."]}}